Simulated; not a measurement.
{"formula": "C5H11Cl2O3V", "space_group": "P-1", "property": "Bader charges", "method": {"name": "r²SCAN+rVV10, with Bader's analysis of the density", "program": "our DFT code", "known_error": "In our tests on over 100 crystals, our DFT code's and VASP's mean charges of an element differed by 0.01 e in the median, and by about 0.3 e at most, in perchlorates, where our DFT code's match a calculation with all the electrons."}, "notes": ["Sites are numbered by element in the order of the structure's list, and are given only where an element's atoms differ by 0.05 e or more.", "A Bader charge is not an oxidation state: in a salt it's usually smaller, and in an alloy it also counts how the atoms share the space.", "Our own script averages the atoms' charges, and gives any maximum of the density on a bond between two like atoms of a non-metal or metalloid to those atoms.", "The remaining notes are on the crystal's structure and ground state.", "In a crystal of molecules, the gap in r²SCAN+rVV10 was typically 35 to 45% narrower than by G₀W₀ in our tests."], "caution": "The crystal's structure or ground state is in some doubt; see the notes after the results.", "structure": {"cell": {"a": 6.989, "b": 7.36, "c": 9.348, "alpha": 71.86, "beta": 81.4, "gamma": 76.87}, "sites": [["V", "2i", 0.1842, 0.0282, 0.3261], ["H", "2i", 0.0442, 0.6022, 0.1959], ["H", "2i", 0.1071, 0.571, 0.3814], ["H", "2i", 0.196, 0.9177, -0.001], ["H", "2i", 0.2455, 0.2656, 0.6002], ["H", "2i", 0.2648, 0.191, 0.7997], ["H", "2i", 0.303, 0.6849, 0.9771], ["H", "2i", 0.2996, 0.0135, 0.6996], ["H", "2i", 0.3899, 0.4522, 0.8074], ["H", "2i", 0.4573, 0.8414, 0.9867], ["H", "2i", 0.4297, 0.4064, 0.2085], ["H", "2i", 0.4703, 0.469, 0.3677], ["C", "2i", 0.1049, 0.6674, 0.2651], ["C", "2i", 0.2188, 0.1554, 0.7068], ["C", "2i", 0.3172, 0.7942, 0.0294], ["C", "2i", 0.3098, 0.7042, 0.1998], ["C", "2i", 0.4651, 0.5209, 0.2453], ["O", "2i", 0.0134, 0.1469, 0.7353], ["O", "2i", 0.3312, 0.117, 0.3835], ["O", "2i", 0.35, 0.8447, 0.2644], ["Cl", "2i", 0.1244, 0.2551, 0.1045], ["Cl", "2i", 0.1245, 0.8016, 0.5764]], "relaxed_in": "r²SCAN+rVV10", "starting_structure": "a measured one from the Crystallography Open Database"}, "values": {"mean_charges_e": {"V": 2.14, "H": 0.04, "C": 0.27, "O": -0.94, "Cl": -0.57}, "charges_of_unlike_sites_e": {"H1": 0.07, "H2": 0.03, "H3": 0.04, "H4": 0.04, "H5": 0.05, "H6": 0.04, "H7": 0.08, "H8": 0.03, "H9": 0.04, "H10": 0.05, "H11": 0.03, "C1": 0.46, "C2": 0.44, "C3": -0.03, "C4": 0.48, "C5": -0.02, "O1": -1.15, "O2": -0.7, "O3": -0.98}, "mean_basin_volumes_Å3": {"V": 7.4, "H": 6.6, "C": 8.1, "O": 13.9, "Cl": 29.7}}, "ground_state": {"method": "r²SCAN+rVV10", "program": "our DFT code", "energy_above_hull_meV_per_atom": 144, "magnetic_order": "none"}, "notes_on_the_results": {"notes": ["The remaining notes are on the crystal's structure and ground state.", "The crystal's relaxation moved far from the starting structure.", "Its volume ends 6% smaller and its cell's c ends 9% shorter than in the measured structure from which it began. The calculation leaves out thermal and zero-point expansion."]}, "run_times": {"this_property": ["Our DFT code, r²SCAN+rVV10 single point with Bader charges (44 atoms, 100 k-points): 37 s on 16 vCPUs (Intel Xeon)."]}}